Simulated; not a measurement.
{"formula": "Nb2Fe3Ga", "space_group": "P6_3/mmc", "property": "plasma frequency and Fermi velocity", "method": {"name": "r²SCAN", "program": "The DFT code and BoltzTraP2 26.3.1", "known_error": "In our tests on 28 metals, its plasma frequencies missed the measured ones by 13% in the median and were mostly too high, most of all in the magnets Fe and FeSn, at 1.7 and 2.6 times the measured."}, "notes": ["BoltzTraP2 interpolated the bands from 280 irreducible k-points. The sums over the Fermi surface are at 300 K, without spin–orbit coupling. The plasma frequency is Drude's, unscreened. All electrons are taken to have one mean free path λ, which isn't calculated. Correlations that make electrons heavier are left out.", "These are the figures of the magnetic order that is given, and can change much with that order.", "The remaining notes are on the crystal's structure and ground state.", "r²SCAN puts the magnetic metals Cr, Fe and Co too low in energy beside many of their compounds, so one that has been made can seem unstable, most of all where that element is among its competing phases.", "r²SCAN can give a metal moments that are too large, or that the real one lacks, and can choose the wrong order."], "values": {"plasma_frequency_eV": 2.34, "rms_fermi_velocity_1e5_m_per_s": 1.68, "resistivity_times_mean_free_path_1e-16_ohm_m2": 17.3, "lowest_plasma_frequency_eV": 2.21, "highest_plasma_frequency_eV": 2.57, "resistivity_times_mean_free_path_along_best_axis_1e-16_ohm_m2": 13.8, "resistivity_times_mean_free_path_along_worst_axis_1e-16_ohm_m2": 19.8}, "structure": {"cell": {"a": 4.866, "c": 8.13}, "sites": [["Nb", "4f", "1/3", "2/3", 0.0634], ["Fe", "6h", 0.8286, 0.6572, 0.25], ["Ga", "2a", 0, 0, 0]], "relaxed_in": "r²SCAN", "starting_structure": "a calculated one, made by putting other elements into a structure from the Materials Project or the Crystallography Open Database and relaxing it with the learned potential PET-OMat"}, "ground_state": {"method": "r²SCAN", "program": "dft", "energy_above_hull_meV_per_atom": 7, "magnetic_order": "antiferromagnetic"}, "notes_on_the_results": {"notes": ["The plasma frequency is 2.21 eV in the ab plane and 2.57 along c, with a root mean square of 2.34. On their own k-mesh, these sums have 1.03 states per eV and atom at the Fermi level.", "The resistivity times λ is 19.8 × 10⁻¹⁶ Ω m² in the ab plane and 13.8 along c, with a harmonic mean of 17.3."]}, "run_times": {"this_property": ["r²SCAN single point with band energies, 5 runs (12 atoms, 600 k-points, spin-polarised): from 25 s (bands at 56 k-points) to 60 s (bands at 320 k-points) on 16 vCPUs (AMD EPYC), summing to 3.8 min.", "BoltzTraP2, band interpolation and Boltzmann transport, 3 runs (12 atoms, 14 bands): from 5 s (56 irreducible k-points) to 9 s (280 irreducible k-points) on 4 vCPUs (AMD EPYC), summing to 20 s.", "Together these used 62 vCPU-minutes."]}}